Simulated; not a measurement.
{"material": "amorphous As₅₀Sn₁₅Te₃₅", "nominal_atomic_percent": {"As": 50.0, "Sn": 15.0, "Te": 35.0}, "how_its_cells_were_made": "A learned potential (a NEP) cooled 6 melts of about 100 atoms (starting temperature 1200 K) at 0.7 K/ps, under 0.3 GPa, and another, PET-MAD, annealed them. VASP, in r²SCAN+rVV10 without spin, then relaxed each glass's atoms and volume at 0 K. The melts were cooled under a load, which was chosen to bring six trial glasses near their measured densities. So fast a quench leaves more disorder than a real glass has, and the composition may really crystallise or unmix.", "cell": "Number 4 of 6. One cell's values scatter about the glass's.", "atoms_in_the_cell": {"As": 50, "Sn": 15, "Te": 35}, "structure": {"method": "A learned potential's quench, last relaxed in r²SCAN+rVV10 by our DFT code.", "cubic_cell_side_angstrom": 14.43, "positions_angstrom": {"As": [[0.8, 7.64, 5.09], [11.33, 5.25, 8.09], [1.16, 10.04, 7.15], [9.79, 9.73, 2.44], [10.39, 12.82, 5.06], [13.3, 10.99, 6.79], [8.45, 12.65, 6.61], [3.3, 0.75, 3.7], [14.37, 5.58, 3.93], [11.21, 8.72, 14.13], [4.06, 12.1, 11.67], [6.25, 12.19, 10.53], [0.66, 6.38, 0.29], [6.46, 5.41, 12.79], [1.16, 0.47, 2.48], [9.34, 6.75, 8.27], [4.77, 1.79, 11.86], [1.94, 12.01, 8.54], [8.95, 13.92, 8.65], [0.21, 14.19, 5.57], [0.88, 8.72, 1.17], [8.44, 10.47, 7.86], [8.57, 5.85, 6.03], [9.18, 11.77, 9.9], [14.23, 13.13, 7.81], [5.28, 12.76, 13.74], [3.67, 0.57, 10.04], [3.81, 9.63, 11.47], [8.82, 11.7, 3.51], [6.2, 9.01, 11.14], [9.81, 10.4, 13.0], [0.86, 5.17, 8.02], [5.99, 4.87, 10.43], [1.67, 2.24, 0.73], [2.73, 4.48, 9.55], [12.5, 7.0, 6.66], [11.96, 10.33, 1.39], [13.41, 8.9, 2.77], [7.05, 0.91, 11.32], [2.67, 13.99, 5.76], [11.08, 6.58, 4.66], [3.89, 8.6, 13.74], [10.11, 8.93, 4.81], [5.97, 14.31, 9.26], [13.95, 1.82, 13.98], [6.24, 7.79, 13.31], [12.54, 6.59, 2.61], [4.05, 0.49, 13.79], [10.88, 8.63, 7.55], [7.4, 13.37, 12.71]], "Sn": [[5.64, 12.97, 6.2], [4.21, 4.19, 13.91], [0.4, 1.04, 9.72], [5.66, 3.74, 3.7], [10.37, 0.35, 11.77], [9.88, 0.94, 3.92], [12.4, 3.91, 5.42], [11.45, 0.11, 7.76], [5.8, 13.73, 2.29], [12.04, 8.57, 10.09], [2.57, 11.6, 4.16], [1.82, 4.7, 2.12], [7.13, 2.41, 7.64], [9.29, 5.36, 12.87], [7.76, 10.27, 0.42]], "Te": [[9.98, 2.33, 6.46], [13.9, 11.87, 4.35], [0.53, 13.6, 12.14], [12.41, 5.72, 10.4], [5.88, 1.93, 0.66], [13.4, 8.83, 12.7], [2.92, 3.16, 4.63], [3.7, 2.41, 8.15], [8.35, 3.58, 2.6], [2.66, 6.32, 6.39], [12.39, 12.89, 12.98], [8.4, 4.0, 9.84], [12.03, 1.89, 10.02], [5.74, 7.22, 9.28], [5.47, 11.1, 3.96], [0.54, 8.42, 9.12], [5.79, 10.55, 8.18], [10.13, 2.48, 13.86], [12.59, 2.0, 3.35], [6.07, 4.96, 6.43], [0.17, 2.83, 7.01], [8.65, 13.06, 1.25], [9.32, 8.52, 11.24], [8.95, 5.97, 1.37], [12.45, 3.97, 14.19], [11.78, 11.63, 9.79], [4.52, 5.86, 1.96], [2.11, 12.61, 1.5], [0.68, 11.03, 10.67], [2.54, 8.6, 3.27], [1.29, 3.31, 11.36], [2.36, 6.7, 12.74], [6.73, 0.93, 4.6], [7.63, 8.07, 5.04], [12.67, 14.4, 1.01]]}}, "density": {"method": "The volume that VASP's r²SCAN+rVV10 gave after the learned potential's quench.", "known_error": "It was about 4% under the measured density in 32 chalcogenide glasses and films.", "g_per_cm3": 5.52}, "thermal_conductivity": {"method": "Calculated by the harmonic theory of Allen and Feldman, in r²SCAN+rVV10 without spin, by our plane-wave PAW DFT code. That relaxed the cell's atoms again at its volume, to 0.003 eV/Å, and found its force constants by perturbation theory, at 300 eV and Γ. They were interpolated to 4×4×4 wavevectors. The long-ranged forces of the Born charges are left out in this cell, where the filled and empty levels at that k-point, which may be a defect's, lie within 0.5 eV, and the levels there are smeared by 0.05 eV. A mode's diffusivity sums its couplings to the others by the heat flux, and we gave that sum's delta function a Gaussian's standard deviation of 0.34 meV, which is four spacings of the lower half of the modes. The modes have Bose–Einstein statistics, and the structure is frozen at every temperature. Anharmonicity, the long free paths of sound waves, any electrons' heat and a film's interfaces are left out.", "known_error": "It usually reads low, and it failed its check on changes. For about 35 chalcogenide glasses and films at room temperature, it gave a median of about 0.75 of the measured value, and 0.6 to 1.15 for eight in ten. Most bulk selenides read about 0.7, as did Ge₂Sb₂Te₅, the best-measured film, while one laboratory's films and two Te-rich glasses mostly read high. It followed the changes among bulk Ge–Ga–Se glasses, but among like tellurides it did worse than assuming none. Other temperatures are unchecked, and many such glasses soften or crystallise below 600 K.", "at_300_k_w_per_m_k": 0.157, "along_x_y_and_z_at_300_k_w_per_m_k": [0.142, 0.163, 0.167], "by_temperature_w_per_m_k": {"100 K": 0.146, "150 K": 0.153, "200 K": 0.155, "250 K": 0.156, "300 K": 0.157, "400 K": 0.158, "500 K": 0.158, "600 K": 0.158}}, "run_times": ["r²SCAN+rVV10 relaxation, perturbation theory and Allen–Feldman sums in our DFT code (100 atoms): 999 s on 16 vCPUs (AMD EPYC)."]}